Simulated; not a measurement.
{"formula": "SrCa2S3", "space_group": "Immm", "property": "dielectric response", "method": {"name": "r²SCAN perturbation theory, at 0 K", "program": "dft", "known_error": "In our tests against measurements, in r²SCAN, electronic permittivities of main-group and closed-shell compounds were typically 4% too high (65 crystals), and static ones under 20 were 4% off (85, mostly measured at room temperature)."}, "notes": ["The indices and the reflectance, at normal incidence, hold well below the gap and above the vibrations, and the polarisability is by Clausius and Mossotti's relation. A single permittivity is a mean over directions, and the single index and the reflectance follow from the mean electronic permittivity. The principal indices are listed lowest first, and the birefringence is their spread.", "Tensors have x along a and y in the plane of a and b, and a Born tensor is that of the atom at its site's listed position, with a row for each direction of the field. An element's sites are numbered in the structure's order.", "The listed frequencies are harmonic, at Γ and transverse, with each degenerate set given once. Stability away from Γ wasn't calculated.", "The remaining notes are on the crystal's structure and ground state.", "The gap in r²SCAN is typically 20 to 30% too narrow, by our tests."], "caution": "Some of these results are doubtful; see the notes after them.", "structure": {"cell": {"a": 4.104, "b": 5.835, "c": 12.338}, "sites": [["Sr", "2a", 0, 0, 0], ["Ca", "4i", 0, 0, 0.3333], ["S", "2d", 0.5, 0, 0.5], ["S", "4j", 0.5, 0, 0.1744]], "relaxed_in": "r²SCAN", "starting_structure": "a calculated one from the Alexandria database"}, "values": {"static_permittivity": 11.2, "electronic_permittivity": 4.48, "ionic_permittivity": 6.75, "refractive_index": 2.12, "principal_refractive_indices": [2.115, 2.117, 2.117], "birefringence": 0.002, "reflectance_below_the_gap": 0.128, "electronic_polarisability_Å3_per_formula_unit": 18.9, "static_permittivity_tensor": [[11.1, 0, 0], [0, 11.8, 0], [0, 0, 10.9]], "electronic_permittivity_tensor": [[4.48, 0, 0], [0, 4.47, 0], [0, 0, 4.48]], "born_charges_e": [{"site": "Sr", "mean": 2.37, "tensor": [[2.3, 0, 0], [0, 2.37, 0], [0, 0, 2.44]]}, {"site": "Ca", "mean": 2.33, "tensor": [[2.37, 0, 0], [0, 2.32, 0], [0, 0, 2.3]]}, {"site": "S1", "mean": -2.36, "tensor": [[-2.38, 0, 0], [0, -2.32, 0], [0, 0, -2.36]]}, {"site": "S2", "mean": -2.34, "tensor": [[-2.33, 0, 0], [0, -2.34, 0], [0, 0, -2.34]]}], "infrared_active_frequencies_cm-1": [122, 136, 165, 181, 189, 215, 221, 242, 257], "permittivity_that_each_adds": [0.15, 0.07, 0.45, 0.43, 2.09, 1.28, 1.61, 0.39, 0.27], "other_optical_frequencies_cm-1": [150, 160, 212, 213, 219, 248], "highest_polar_longitudinal_frequency_cm-1": 333}, "ground_state": {"method": "r²SCAN", "program": "dft", "energy_above_hull_meV_per_atom": 18, "magnetic_order": "none"}, "notes_on_the_results": {"notes": ["The k-mesh may be coarse for the vibrations. It wasn't refined further, since a small error in their forces would change the static permittivity by under 4%.", "Of the 6.75 that the ions add to the mean permittivity, 2.09 comes from the vibration at 189 cm⁻¹ (kinetic energy 53% S and 47% Ca), 1.61 from that at 221 cm⁻¹ (67% S and 28% Ca) and 1.28 from that at 215 cm⁻¹ (50% Ca and 49% S). The lowest vibration that adds 0.1 or more is at 122 cm⁻¹ (58% Sr, 23% Ca and 19% S), and adds 0.15. The polar vibrations' mean frequency, weighted by what each adds and taken over inverse squares, is 197 cm⁻¹.", "The lowest optical vibration's kinetic energy is 58% Sr, 23% Ca and 19% S, and the highest one's 84% S and 16% Sr.", "The structure's symmetry forbids piezoelectricity.", "The remaining notes are on the crystal's structure and ground state.", "Another structure of this formula, one from OQMD in space group P-3m1, lies 6 meV per atom below the crystal."]}, "run_times": {"this_property": ["r²SCAN DFPT Γ-point phonons, permittivity and Born charges with their ground state (6 atoms, 64 k-points, further k-points of its own for the field's response): 44 s on 4 vCPUs (Intel Xeon)."]}}